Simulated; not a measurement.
{"property": "local vibrational modes of a defect", "host": "germanium", "formula": "Ge", "defect": "C on a site of Ge paired with N on a site of Ge", "symbol": "C_Ge–N_Ge", "charge": "-1", "space_group_of_the_host": "Fd-3m", "series": ["Local modes of C on a site of Ge paired with another defect, in germanium", "Local modes of C_Ge–N_Ge in germanium, by charge", "Local modes of C_Ge–N_Ge(-1) across hosts"], "method": "Every value is calculated by DFT, and not measured, in the plane-wave PAW program VASP 6.6.1, and is in the meta-GGA r²SCAN unless it's under another method's name. The cell has 64 sites, on the measured lattice (at 298 K, doi:10.1107/S0021889875010965), with a shifted 2×2×2 k-mesh, a cutoff of 500 eV and the PAW files C_GW_new, Ge_d and N_GW_new. Its charge has a uniform background, and its forces no correction for that. Each run began with a rough one in PBEsol, from neutral atoms, whose mismatch in charge can set off a BRMIX warning there. The form and spin that it starts from were the lowest at this charge in HSE06, in a search of many sites, shapes and spins in our DFT code, on an earlier build, in which this charge is stable for some Fermi levels. That leaves out states whose carrier spreads into the host's bands. Such a search misses a lower form in about 4% of cases. r²SCAN relaxed that start, and moved each light atom (C#2 and N#1) by ±0.02 Å along three axes. The other force constants began as the perfect supercell's in r²SCAN, with guessed springs for new bonds. Those that a local mode needs were then calculated, by further moves along it, until at least 95% of it lay along calculated moves. That analysis is by our own code. To compare methods, r²SCAN, the screened hybrid HSE06 and the GGAs PBEsol and RPBE were each set to relax the defect in a cell of 64 sites with one k-point, and to move it there along the highest of those modes, up to three (only the highest of a degenerate set), allowing for a small change in their shape. All keep that one lattice. Each method's own would change its values. There is no dispersion term, spin–orbit coupling, temperature or zero-point expansion of the lattice.", "lab_check": "For modes of heavier atoms, r²SCAN passed a check against 45 measured lines in semiconductors, with none in an oxide. It found no mode for one. Its harmonic values of the rest were 2.0% off on average and 9% at worst, and its changes between defects in one host were 8% off, with the right sign in 269 of the 270 that were over 3%. HSE06 was about 2% off, and PBEsol and RPBE 3 to 4% too low. Over both H and heavier atoms, 45 isotope shifts were 4.6% off. Most of the measured lines were read in abstracts, reviews and tables, and no mode in a gap of the host's bands was among them.", "known_error": "No larger cell was tried in this host. In silicon, a cell of this size with this k-mesh mostly gave wavenumbers up to 3% lower than one of 216 sites, and another structure for H beside Pt or Ag. Harder PAW files at 950 eV changed 115 defects' modes by 0.5% on average and 7% at most. Moving every atom changed three defects' by at most 0.2%. A mode near a band's edge can count as local in one cell and not in another, and one can be missed if it's weakly localised, above all in a gap, or if it lies mostly on a displaced neighbour. Under 1,000 cm⁻¹ HSE06's values, which come from its forces, are now and then rough. ", "definitions": "A local mode here lies outside the perfect crystal's phonon bands (over 1% above their top, or in a gap and 2.5% clear of them), and has at least 30% of its kinetic energy on the light atoms and their neighbours. The defect's other atoms may have modes of their own, which are given apart, and only where they were calculated and lie over 2% above the bands. The point group is that of the atoms within about 3 Å of the defect, to 0.05 Å. Modes that it makes degenerate are given as one, at their mean, since the cell's shape and its k-points can split them, and can lower the point group too. Wavenumbers are harmonic unless they're called anharmonic, and are for each element's commonest isotope. Whether a mode shows in infrared absorption or Raman scattering isn't calculated. A light atom's force constants and own wavenumbers are with every other atom held, along its three principal axes, and aren't lines of a spectrum. Its quartiles are those of the wavenumbers among which its kinetic energy along that axis is shared once all atoms move. Inside the host's bands these are rough, since they rest mostly on the perfect crystal's force constants, and are no sharp lines. A small v is a vacancy.", "notes": ["In r²SCAN an empty level lies only 0.16 eV above a filled one of the same spin, which can soften its modes too much.", "A light atom's bond is 1.0% off that of the search, whose cell had 216 sites, so this cell may be too small for it."], "structure_in_r²SCAN": {"shape": "One N lies 0.60 Å from a 4-fold site of Ge, with 3 Ge at 1.95 Å. One C lies 0.49 Å from a 4-fold site of Ge, with 3 Ge at 1.95 Å. Those two atoms are 3.55 Å apart.", "point_group": "C3v", "atoms_Å": {"N#1": "0.000 0.000 0.000", "C#2": "-2.048 -2.048 2.047", "Ge#3": "0.943 -1.418 -0.944", "Ge#4": "0.943 0.943 1.418", "Ge#5": "-1.418 0.943 -0.943", "Ge#6": "-0.665 -3.024 3.023", "Ge#7": "-3.024 -3.024 0.663", "Ge#8": "-3.024 -0.664 3.023"}, "largest_force_left_eV/Å": 0.004}, "electrons_in_r²SCAN": {"net_spin_μB": 0, "least_gap_within_one_spin_at_the_k_point_eV": 0.16, "energies_of_other_net_spins_above_it_unrelaxed_with_64_sites_and_one_k_point_eV": {"2 μB": 0.4}}, "top_of_the_host's_phonon_bands_in_r²SCAN": "297 cm⁻¹, from the force constants of a perfect cell of 216 sites.", "local_modes": [{"r²SCAN_wavenumber_cm⁻¹": 667, "degeneracy": 2, "split_in_this_cell_into_cm⁻¹": [667, 666], "lies": "125% above the host's phonon bands", "shares_of_its_kinetic_energy": {"C#2": 0.93, "Ge#6": 0.02, "Ge#7": 0.02, "Ge#8": 0.02}, "isotopes_in_r²SCAN": [{"change": "¹³C in place of ¹²C at C#2", "wavenumber_cm⁻¹": 642, "shift_cm⁻¹": -24.3}], "by_method_with_64_sites_and_one_k_point_cm⁻¹": {"r²SCAN": 699, "HSE06": 721, "PBEsol": 686, "RPBE": 692}, "methods'_range_as_%_of_their_mean": 4.9}, {"r²SCAN_wavenumber_cm⁻¹": 562, "degeneracy": 2, "split_in_this_cell_into_cm⁻¹": [563, 562], "lies": "90% above the host's phonon bands", "shares_of_its_kinetic_energy": {"N#1": 0.92, "Ge#3": 0.03, "Ge#4": 0.03, "Ge#5": 0.03}, "isotopes_in_r²SCAN": [{"change": "¹⁵N in place of ¹⁴N at N#1", "wavenumber_cm⁻¹": 545, "shift_cm⁻¹": -17.5}], "by_method_with_64_sites_and_one_k_point_cm⁻¹": {"r²SCAN": 580, "HSE06": 597, "PBEsol": 568, "RPBE": 565}, "methods'_range_as_%_of_their_mean": 5.6}, {"r²SCAN_wavenumber_cm⁻¹": 310, "degeneracy": 1, "lies": "5% above the host's phonon bands", "motion": "It's shared by N#1 and C#2.", "shares_of_its_kinetic_energy": {"C#2": 0.4, "Ge#6": 0.12, "Ge#7": 0.12, "Ge#8": 0.12, "N#1": 0.1, "Ge#3": 0.02, "Ge#4": 0.02, "Ge#5": 0.02}, "moves_for_a_longest_of_1": {"N#1": "-0.27 -0.27 0.27", "C#2": "0.58 0.58 -0.58", "Ge#3": "0.06 -0.03 -0.06", "Ge#4": "0.06 0.06 0.03", "Ge#5": "-0.03 0.06 -0.06", "Ge#6": "0.12 -0.13 0.13", "Ge#7": "-0.13 -0.13 -0.12", "Ge#8": "-0.13 0.12 0.13"}, "changes_of_bonds_with_those_moves": {"C#2–Ge#7": 0.38, "C#2–Ge#6": 0.38, "C#2–Ge#8": 0.38, "N#1–Ge#4": 0.15, "N#1–Ge#5": 0.15, "N#1–Ge#3": 0.15}, "direction_of_C#2's_move": "0° from a ⟨111⟩ direction", "isotopes_in_r²SCAN": [{"change": "¹³C in place of ¹²C at C#2", "wavenumber_cm⁻¹": 306, "shift_cm⁻¹": -4.5}, {"change": "¹⁵N in place of ¹⁴N at N#1", "wavenumber_cm⁻¹": 309, "shift_cm⁻¹": -1.0}], "by_method_with_64_sites_and_one_k_point_cm⁻¹": {"r²SCAN": 314, "HSE06": 325, "PBEsol": 300, "RPBE": 304}, "methods'_range_as_%_of_their_mean": 7.8}], "light_atoms_in_r²SCAN": [{"atom": "C#2", "neighbours_Å": {"Ge#7": 1.954, "Ge#6": 1.954, "Ge#8": 1.954}, "principal_axes": [{"axis": "0.09 0.66 0.75", "force_constant_eV/Å²": 18.3, "own_wavenumber_cm⁻¹": 644, "quartiles_cm⁻¹": [670, 670, 670]}, {"axis": "0.81 -0.48 0.33", "force_constant_eV/Å²": 18.3, "own_wavenumber_cm⁻¹": 643, "quartiles_cm⁻¹": [670, 670, 670]}, {"axis": "0.58 0.58 -0.58", "force_constant_eV/Å²": 2.89, "own_wavenumber_cm⁻¹": 256, "quartiles_cm⁻¹": [200, 240, 310]}]}, {"atom": "N#1", "neighbours_Å": {"Ge#4": 1.947, "Ge#5": 1.947, "Ge#3": 1.947}, "principal_axes": [{"axis": "0.51 0.30 0.81", "force_constant_eV/Å²": 15.1, "own_wavenumber_cm⁻¹": 542, "quartiles_cm⁻¹": [560, 560, 560]}, {"axis": "0.64 -0.76 -0.12", "force_constant_eV/Å²": 15.1, "own_wavenumber_cm⁻¹": 541, "quartiles_cm⁻¹": [560, 560, 560]}, {"axis": "0.58 0.58 -0.58", "force_constant_eV/Å²": 2.83, "own_wavenumber_cm⁻¹": 234, "quartiles_cm⁻¹": [180, 260, 260]}]}], "bonds_by_method_with_64_sites_and_one_k_point_Å": {"mean from C#2 to Ge#7, Ge#6 and Ge#8": {"r²SCAN": 1.944, "HSE06": 1.933, "PBEsol": 1.942, "RPBE": 1.944}, "mean from N#1 to Ge#4, Ge#5 and Ge#3": {"r²SCAN": 1.941, "HSE06": 1.931, "PBEsol": 1.936, "RPBE": 1.946}}, "host_crystal": {"primitive_cell_Å": ["0.0000 2.8289 -2.8289", "-2.8285 -2.8288 0.0000", "0.0000 2.8289 2.8289"], "supercell_matrices": {"64 sites": [[2, 4, 2], [2, 0, 2], [2, 0, -2]]}}, "run_times": ["r²SCAN relaxation, force constants and local modes, in VASP, in the small cell, on a 2×2×2 k-mesh (64 atoms): 7,128 s on 32 vCPUs (Intel Xeon).", "r²SCAN relaxation and displacements, in VASP, in the small cell (64 atoms): 2,405 s on 16 vCPUs (AMD EPYC).", "HSE06 relaxation and displacements, in VASP, in the small cell (64 atoms): 4,628 s on 32 vCPUs (Intel Xeon).", "PBEsol relaxation and displacements, in VASP, in the small cell (64 atoms): 561 s on 16 vCPUs (Intel Xeon).", "RPBE relaxation and displacements, in VASP, in the small cell (64 atoms): 780 s on 16 vCPUs (AMD EPYC).", "r²SCAN single point at another spin, in VASP, in the small cell (64 atoms): 214 s on 32 vCPUs (Intel Xeon)."]}